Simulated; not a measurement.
{"title": "On amorphous HfO₂ with 6.7 F per nm², one Hf atom takes 2 CO", "sort": "ligand addition", "process": "A model of a step in thermal atomic layer etching. Materials and reagents are varied systematically, so this pair needn't be a known or workable etch.", "surface": "amorphous HfO₂ with 6.7 F per nm². The reacting atom is one of the top Hf atoms, chosen for its bonds to F. As prepared it has 5 F and 1 O as neighbours, of which 1 F is terminal. But the starting surface here is a rebuilt form that a search found, 0.21 eV below the prepared one in r²SCAN+rVV10, in which the Hf atom has 5 F and 1 O as neighbours. An O and an F beside that atom have traded sites.", "notation": "Each energy is that of its equation's right side less the left, so it's negative where energy is released. What isn't in square brackets is a gas.", "series": [{"series": "On fluorides and fluorinated surfaces, a metal atom takes 2 CO", "what_changes": "the surface", "here": "amorphous HfO₂ with 6.7 F per nm²"}, {"series": "On surfaces of HfO₂ that end in a halide, a metal atom takes 2 CO", "what_changes": "the face or the site", "here": "amorphous HfO₂ with 6.7 F per nm²"}, {"series": "On amorphous HfO₂ with 6.7 F per nm², one Hf atom takes 2 of a neutral base", "what_changes": "the ligand", "here": "CO"}, {"series": "On amorphous HfO₂ with 6.7 F per nm², one Hf atom takes one CO after another", "what_changes": "their number", "here": 2}], "method": {"slab": "The slab was cut from a glass that the learned potential PET-MAD-S 1.6 quenched from the melt, and that r²SCAN+rVV10 relaxed to zero stress. Its lower part is held, and carries three split water molecules. That potential placed the water, and annealed the slab, and r²SCAN+rVV10 then chose among several forms. The top's F atoms took the places of the hydroxyls from four split water molecules. For this record DFT relaxed all but the 49 held atoms of the slab's 97 (Hf₂₈H₆O₅₅F₈), in a periodic cell of 11.05 by 10.82 Å at 92° (1.19 nm²) that is 32.5 Å high.", "dft": "Plane-wave PAW DFT in our DFT code, with a cutoff of 570 eV (around which the plane waves fade out), the Γ point alone, Gaussian smearing of 0.02 eV and a dipole correction. Each gas is one molecule in a box, at the same cutoff. Structures were converged on r²SCAN+rVV10's own forces, to 0.03 eV/Å unless a doubt says otherwise, by our optimiser, in which a learned potential only chooses the next point. Each energy is then a single point with a search for lower electronic states, magnetic ones included. The values in HSE06-D3(BJ), rev-vdW-DF2, RPBE and ωB97M-V are such single points on r²SCAN+rVV10's structures, and not those methods' own minima or saddles. RPBE has no dispersion term, so can put a state that dispersion binds, as it does a large adsorbed molecule, far too high.", "search": "Each changed surface was searched with the potential PET-MAD-S 1.6, learned from r²SCAN without spin, with D3(BJ) added, in 144 to 528 relaxations from random starts, short hot dynamics, ligands placed anew and hops of anions. Only forms in which every ligand is whole and bonded to the reacting atom, and no other metal atom has moved by over 1.6 Å, were counted. Those counts include a deeper search, from new starts and with more moves of anions, for the surface with 2 CO on its Hf atom and the surface without its Hf atom and 4 F. The vacancy was also searched without the limit on moves, which gained 0.1 eV at most. More starts were then made from these states' forms and their relatives' (with other ligands, or more or fewer, on this slab or a like one), and most were first relaxed and ranked with a second learned potential. Such a start led DFT to the given form of [the starting surface] and [the surface with 2 CO on its Hf atom]. This record's counts and times leave out that ranking, and the starts that weren't kept. Molecules' shapes and spins were searched with the learned potential OrbMol-v2. DFT relaxed the lowest one or few of each, and its own lowest is given. A lower form may exist."}, "known_errors": ["This sort of step hasn't been checked against measurements on surfaces.", "A search with twice the effort and another seed led DFT to a form of one of the changed surfaces over 0.1 eV lower in 11 of 46 repeated cases (by up to 1.33 eV). Those repeats were made without any deeper search. On halides, slabs with 1.5 to 2.1 times the atoms changed 12 cases' energies by 0.076 eV on average (2.1% of their mean size), and by at most 0.22. VASP, on the same structures and where it found the same total moments, changed 26 cases' energies by 0.035 eV on average (1.3% of their mean size), and by at most 0.18. A finer k-mesh changed 24 cases' energies by 0.007 eV on average (0.2% of their mean size), and by at most 0.08.", "With two or more ligands on the atom, one search alone can miss a far lower form. ", "Molecules and crystals passed our check of the changes between like cases, against measured or tabulated enthalpies, which include the vibrations that these energies lack. r²SCAN+rVV10's mean errors, with their shares of the enthalpies' mean size, were 0.17 eV (5%) for 19 sublimations of halides, 0.10 eV (9%) for 13 gaseous dimers and adducts, 0.31 eV (33%) for 9 gas reactions that each exchange two to four F for Cl (half of it from InF₃ alone) and 0.33 eV (35%) for 4 reactions that form gaseous acetylacetonates. In the first two groups its values mostly lie above the enthalpies. On r²SCAN+rVV10's structures the four shares were 4, 8, 50 and 52% in HSE06-D3(BJ); 11, 10, 39 and 46% in rev-vdW-DF2; 43, 42, 41 and 53% in RPBE; 4, 5, 35 and 24% in ωB97M-V.", "Energies are electronic ones, extrapolated to no smearing, with no zero-point, thermal or entropy terms and no spin–orbit coupling. They hold for this slab and coverage, and the slab's size wasn't varied for this case.", "These are differences between minima. No barrier was calculated, nor any decomposition of the ligands, and each gas is the one written molecule, though some would condense or form larger ones."], "doubts": ["This is one patch of 1.2 nm² of one glass, whose sites differ from each other and from other patches'."], "values": [{"quantity": "energy to take up the last ligand", "definition": "[the surface with 1 CO on its Hf atom] + CO → [the surface with 2 CO on its Hf atom]", "eV": {"r²SCAN+rVV10": 0.04, "HSE06-D3(BJ)": -0.08, "rev-vdW-DF2": -0.14, "RPBE": -0.71, "ωB97M-V": 0.15}, "agreement": "The 4 methods with dispersion disagree on the sign, and span 0.29 eV. RPBE, without dispersion, has the opposite sign to r²SCAN+rVV10."}, {"quantity": "energy for the atom to leave with its ligands", "definition": "[the surface with 2 CO on its Hf atom] → [the surface without its Hf atom and 4 F] + HfF₄(CO)₂", "eV": {"r²SCAN+rVV10": 4.04, "HSE06-D3(BJ)": 3.85, "rev-vdW-DF2": 3.24, "RPBE": 1.53, "ωB97M-V": 4.12}, "agreement": "The 4 methods with dispersion agree on the sign, and span 0.88 eV, or 22% of r²SCAN+rVV10's value. RPBE, without dispersion, has the same sign as r²SCAN+rVV10."}, {"quantity": "energy for the atom to leave as its plain halide", "definition": "[the starting surface] → [the surface without its Hf atom and 4 F] + HfF₄", "eV": {"r²SCAN+rVV10": 4.53, "HSE06-D3(BJ)": 4.27, "rev-vdW-DF2": 3.63, "RPBE": 1.97, "ωB97M-V": 4.66}, "agreement": "The 4 methods with dispersion agree on the sign, and span 1.03 eV, or 23% of r²SCAN+rVV10's value. RPBE, without dispersion, has the same sign as r²SCAN+rVV10."}, {"quantity": "energy of the whole removal from this site", "definition": "[the starting surface] + 2 CO → [the surface without its Hf atom and 4 F] + HfF₄(CO)₂", "eV": {"r²SCAN+rVV10": 3.87, "HSE06-D3(BJ)": 3.72, "rev-vdW-DF2": 3.13, "RPBE": 1.82, "ωB97M-V": 4.1}, "agreement": "The 4 methods with dispersion agree on the sign, and span 0.97 eV, or 25% of r²SCAN+rVV10's value. RPBE, without dispersion, has the same sign as r²SCAN+rVV10."}], "notes": ["In the search for the surface with 1 CO on its Hf atom, the learned potential met a form 0.38 eV below its own lowest, in which a ligand was no longer bonded to the reacting atom, and which DFT didn't calculate. That form was passed over, so the state may be metastable.", "With 1 CO, 1 of the surface's own O has changed site. That state's energy includes this, on which the methods can differ much.", "In the search for the surface with 2 CO on its Hf atom, the learned potential met a form 0.80 eV below the given one, in which a ligand was no longer bonded to the reacting atom, and which DFT didn't calculate. That form was passed over, so the state may be metastable.", "Around the vacancy, 1 of the surface's own O has changed site. That state's energy includes this, on which the methods can differ much."], "states": {"about": "All of these are r²SCAN+rVV10's, unless a key names another method. An atom's number is its place in the cell, and a bonded neighbour is any atom within about 1.3 times the sum of the covalent radii. A slab's gap and edges are those of the whole thin slab at its k-points, surface states and underside included, so they aren't the material's own. Where a molecule has no bound empty level, its LUMO is a state of its box. The dipole is the whole cell's, and is positive where its positive end is on top. Numbers differ from state to state. Positions are those of the reacting atom, its ligands and their bonded neighbours, or of the atoms around a vacancy, with the vacuum along +z.", "each": [{"state": "the starting surface", "formula": "Hf₂₈H₆O₅₅F₈", "other_starts_relaxed_by_dft_lie_higher_by_eV": [0.21], "bonded_neighbours_Å": {"Hf55": "F97 1.88, F72 2.07, F94 2.12, F96 2.16, F95 2.20, O81 1.94"}, "bonds_that_tie_it_to_the_surface_Å": {"Hf55": [1.94, 2.07, 2.12, 2.16, 2.2]}, "bader_charges_e": {"Hf55": 2.83}, "gap_eV": {"r²SCAN+rVV10": 4.42, "HSE06-D3(BJ)": 5.53}, "band_edges_from_the_vacuum_eV": {"r²SCAN+rVV10": {"highest_filled": -7.47, "lowest_empty": -3.05}, "HSE06-D3(BJ)": {"highest_filled": -8.19, "lowest_empty": -2.66}}, "dipole_e_Å": -0.63, "positions_Å": "Hf55 4.42 5.08 17.03; F72 5.22 3.18 17.17; O81 6.02 6.02 16.47; F94 3.00 6.65 17.15; F95 2.74 3.65 16.98; F96 3.51 5.46 15.11; F97 4.49 5.29 18.90"}, {"state": "the surface with 1 CO on its Hf atom", "formula": "Hf₂₈CH₆O₅₆F₈", "other_starts_relaxed_by_dft_lie_higher_by_eV": [0.03, 0.05, 0.06], "bonded_neighbours_Å": {"Hf55": "O81 1.99, O51 2.18, O44 2.26, F97 2.07, F96 2.09, F72 2.19, F95 2.22, C98 2.48"}, "bonds_that_tie_it_to_the_surface_Å": {"Hf55": [1.99, 2.07, 2.09, 2.18, 2.19, 2.22, 2.26]}, "ligands'_bonds_to_metal_atoms_Å": ["CO: C98–Hf55 2.48"], "rise_from_its_starting_place_Å": -1.07, "bader_charges_e": {"Hf55": 2.78, "C98": 1.21, "sum over the ligands": 0.06}, "gap_eV": {"r²SCAN+rVV10": 3.83, "HSE06-D3(BJ)": 5.05}, "dipole_e_Å": -0.35}, {"state": "the surface with 2 CO on its Hf atom", "formula": "Hf₂₈C₂H₆O₅₇F₈", "other_starts_relaxed_by_dft_lie_higher_by_eV": [0.08, 0.11, 0.11, 0.18], "bonded_neighbours_Å": {"Hf55": "F97 1.93, F72 2.04, F96 2.05, F94 2.13, O81 1.96, C100 2.54, C98 2.60"}, "bonds_that_tie_it_to_the_surface_Å": {"Hf55": [1.96, 2.04, 2.05, 2.13]}, "ligands'_bonds_to_metal_atoms_Å": ["CO: C98–Hf55 2.60", "CO: C100–Hf55 2.54"], "rise_from_its_starting_place_Å": 0.26, "bader_charges_e": {"Hf55": 2.8, "C98": 1.19, "C100": 1.2, "sum over the ligands": 0.08}, "gap_eV": {"r²SCAN+rVV10": 3.2, "HSE06-D3(BJ)": 4.42}, "band_edges_from_the_vacuum_eV": {"r²SCAN+rVV10": {"highest_filled": -6.59, "lowest_empty": -3.39}, "HSE06-D3(BJ)": {"highest_filled": -7.29, "lowest_empty": -2.88}}, "dipole_e_Å": -0.01, "positions_Å": "Hf55 4.60 5.48 17.29; F72 5.19 3.56 16.93; O81 6.22 6.35 16.62; F94 3.07 6.96 17.18; F96 3.63 5.39 15.48; F97 3.71 4.91 18.90; C98 6.51 4.76 18.90; O99 7.40 4.37 19.46; C100 5.03 7.43 18.86; O101 5.22 8.36 19.46"}, {"state": "CO", "formula": "CO", "bader_charges_e": {"C1": 1.21}}, {"state": "the surface without its Hf atom and 4 F", "formula": "Hf₂₇H₆O₅₅F₄", "other_starts_relaxed_by_dft_lie_higher_by_eV": [0.21, 0.35, 0.42], "bonded_neighbours_Å": {"F92": "Hf82 1.91", "Hf82": "F92 1.91, O81 1.96, O67 1.99, O76 2.11, O54 2.18", "Hf77": "O23 2.00, O51 2.01, O73 2.07, O76 2.15, O53 2.24, O64 2.26", "Hf72": "O23 1.98, O57 1.99, O51 2.07, O65 2.08, F80 2.23, F75 2.34", "Hf70": "F69 1.89, O55 2.01, O78 2.05, O60 2.07, O66 2.11", "Hf24": "O44 2.00, O64 2.01, O25 2.02, O51 2.08, O10 2.11, O79 2.23", "O79": "Hf48 1.99, Hf38 2.20, Hf24 2.23", "Hf38": "O34 1.99, O29 2.05, O10 2.09, O55 2.13, O79 2.20, O83 2.29, O44 2.34"}, "gap_eV": {"r²SCAN+rVV10": 4.35, "HSE06-D3(BJ)": 5.45}, "dipole_e_Å": -0.44, "positions_Å": "Hf24 4.00 3.95 12.77; Hf38 6.21 5.76 11.69; Hf70 7.59 6.55 15.21; Hf72 4.60 1.57 15.97; Hf77 2.01 3.12 15.26; O79 4.14 6.14 12.36; Hf82 1.89 7.03 15.51; F92 3.17 6.84 16.91"}, {"state": "HfF₄(CO)₂", "formula": "HfC₂O₂F₄", "bonded_neighbours_Å": {"Hf1": "F2 1.90, F4 1.90, F5 1.92, F3 1.92, C6 2.67, C8 2.67"}, "bader_charges_e": {"Hf1": 2.78, "F2": -0.7, "F3": -0.72, "F4": -0.7, "F5": -0.72, "C6": 1.2, "C8": 1.2}, "homo_lumo_gap_eV": {"r²SCAN+rVV10": 6.53, "HSE06-D3(BJ)": 8.08}, "positions_Å": "Hf1 7.57 9.57 7.55; F2 6.60 8.20 6.67; F3 6.70 9.89 9.23; F4 7.13 11.03 6.41; F5 9.43 9.20 7.29; C6 8.85 11.66 8.61; O7 9.36 12.57 9.01; C8 8.05 7.39 9.00; O9 8.21 6.44 9.57"}, {"state": "HfF₄", "formula": "HfF₄", "bonded_neighbours_Å": {"Hf1": "F5 1.89, F2 1.89, F4 1.89, F3 1.89"}, "bader_charges_e": {"Hf1": 2.78, "F5": -0.69}}]}, "run_times": ["r²SCAN+rVV10 relaxation in our DFT code, with the learned potential PET-MAD choosing the steps, 21 runs (92 to 101 atoms): 44 to 166 s each on 16 vCPUs (AMD EPYC, AMD EPYC 9755, Intel Xeon).", "r²SCAN+rVV10 single point in our DFT code, with a search for lower electronic states, 21 runs (92 to 101 atoms): 86 to 369 s each on 16 vCPUs (AMD EPYC, AMD EPYC 9755, Intel Xeon).", "search for low forms with the learned potential PET-MAD and D3(BJ), 6 runs (92 to 101 atoms): 897 to 3,118 s each on 16 vCPUs (AMD EPYC, Intel Xeon).", "search for low forms with the learned potential PET-MAD and D3(BJ), 2 runs (92 to 97 atoms): 1,340 to 1,864 s each on 32 vCPUs (AMD EPYC, Intel Xeon).", "rev-vdW-DF2 single point in our DFT code, with a search for lower electronic states, 5 runs (92 to 101 atoms): 72 to 164 s each on 16 vCPUs (AMD EPYC, AMD EPYC 9755, Intel Xeon, Intel Xeon 6975P-C).", "RPBE single point in our DFT code, with a search for lower electronic states, 5 runs (92 to 101 atoms): 41 to 106 s each on 16 vCPUs (AMD EPYC, AMD EPYC 9755, Intel Xeon, Intel Xeon 6975P-C).", "HSE06-D3(BJ) single point in our DFT code, with a search for lower electronic states, 2 runs (97 to 101 atoms): 20 to 27 s each on one H100.", "ωB97M-V single point in our DFT code, with a search for lower electronic states, 2 runs (97 to 101 atoms): 52 to 64 s each on one H100.", "HSE06-D3(BJ) single point in our DFT code, with a search for lower electronic states, 2 runs (92 to 99 atoms): 426 to 822 s each on 16 vCPUs (AMD EPYC, AMD EPYC 9755).", "ωB97M-V single point in our DFT code, with a search for lower electronic states, 2 runs (92 to 99 atoms): 2,588 to 3,277 s each on 16 vCPUs (AMD EPYC, Intel Xeon).", "search for a molecule's low forms with the learned potential OrbMol-v2, 3 runs (3 to 9 atoms): 7 to 19 s each on 8 vCPUs (AMD EPYC, Intel Xeon).", "r²SCAN+rVV10 relaxation of a molecule in our DFT code, with the learned potential OrbMol-v2 choosing the steps, 3 runs (2 to 9 atoms): 11 to 53 s each on 16 vCPUs (AMD EPYC).", "r²SCAN+rVV10 single point of a molecule in our DFT code, with a search for lower electronic states, 3 runs (2 to 9 atoms): 36 to 91 s each on 8 vCPUs (AMD EPYC).", "rev-vdW-DF2 single point of a molecule in our DFT code, with a search for lower electronic states, 3 runs (2 to 9 atoms): 18 to 54 s each on 8 vCPUs (AMD EPYC).", "RPBE single point of a molecule in our DFT code, with a search for lower electronic states, 3 runs (2 to 9 atoms): 11 to 35 s each on 8 vCPUs (AMD EPYC).", "HSE06-D3(BJ) single point of a molecule in our DFT code, with a search for lower electronic states (2 atoms): 18 s on 8 vCPUs (AMD EPYC).", "ωB97M-V single point of a molecule in our DFT code, with a search for lower electronic states (2 atoms): 92 s on 8 vCPUs (AMD EPYC).", "HSE06-D3(BJ) single point in our DFT code, with a search for lower electronic states (92 atoms): 20 s on one H200.", "ωB97M-V single point in our DFT code, with a search for lower electronic states (92 atoms): 46 s on one H200.", "HSE06-D3(BJ) single point of a molecule in our DFT code, with a search for lower electronic states, 2 runs (5 to 9 atoms): 11 to 17 s each on one H200.", "ωB97M-V single point of a molecule in our DFT code, with a search for lower electronic states (9 atoms): 26 s on one H200.", "ωB97M-V single point of a molecule in our DFT code, with a search for lower electronic states (5 atoms): 17 s on one H100."]}